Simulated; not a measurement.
{"series": "Fluorite oxides with 4 La on cation sites and 4 Nb on cation sites, in a cell of 32 formula units, stress-free", "what_changes": "the host", "about": "These values are gathered from the members' own records, and the series may have further members that aren't given here. A pair of members is compared in the methods that have both. The methods disagree on it if two put it in opposite orders, each by more than any stated margin, and it's otherwise too close to tell if one is within that margin. Signs are counted likewise. A percentage is null where the mean size is within the margin. Agreement between methods doesn't show that they're right.", "quantities": [{"quantity": "the monoclinic (P2₁/c) phase's energy over the polar phase's, in meV per formula unit", "methods_and_checks": ["DFT, from structures that the learned potential PET-MAD proposed. Each semilocal functional has its own relaxations, and any other method is a single point on those of r²SCAN+rVV10. The nearest checks against measurements follow, for r²SCAN+rVV10. The tetragonal phase's energy over the monoclinic's at 0 K, against the heats of that change in hot HfO2 and ZrO2: 28% too high on 2 values (mark 30%); the change is 98% off. This missed our marks. Whether the dopants with which one lab found a high remanent polarisation (Y, La, Sr, Ba, Nd, Sm and Er) favour polar over monoclinic HfO2, at 6.25%, more than those with a low one (Al, Ga, In, Mg, Co and Ni): 42 of 42 pairs go the right way. This met our marks. The order within either group wasn't tested. Which way HfO2's phases move with more Y, Sr, Ba, Mg or Ce, against experiment: 5 of 6 go the right way. This met our marks. The wrong one is Mg's."], "members": [{"member": "Hf0.5Zr0.5O2", "note": "The polar phase isn't kept in r²SCAN.", "r²SCAN+rVV10": 10.0, "PBEsol": -10.8, "LDA": 1.6, "HSE06": -21.0}, {"member": "HfO2", "note": "The polar phase isn't kept in r²SCAN.", "r²SCAN+rVV10": 9.1, "PBEsol": -12.6, "LDA": -0.2, "HSE06": -23.0}, {"member": "ZrO2", "note": "The polar phase isn't kept in r²SCAN. Its own record lists a doubt. The cell that is listed as the polar phase is strongly distorted, and lies 45% of the way to the tetragonal phase.", "PBEsol": -2.1, "LDA": 8.7, "HSE06": 9.9}]}, {"quantity": "the tetragonal (P4₂/nmc) phase's energy over the polar phase's, in meV per formula unit", "methods_and_checks": ["DFT, from structures that the learned potential PET-MAD proposed. Each semilocal functional has its own relaxations, and any other method is a single point on those of r²SCAN+rVV10. The nearest checks against measurements follow, for r²SCAN+rVV10. The tetragonal phase's energy over the monoclinic's at 0 K, against the heats of that change in hot HfO2 and ZrO2: 28% too high on 2 values (mark 30%); the change is 98% off. This missed our marks. Whether the dopants with which one lab found a high remanent polarisation (Y, La, Sr, Ba, Nd, Sm and Er) favour polar over monoclinic HfO2, at 6.25%, more than those with a low one (Al, Ga, In, Mg, Co and Ni): 42 of 42 pairs go the right way. This met our marks. The order within either group wasn't tested. Which way HfO2's phases move with more Y, Sr, Ba, Mg or Ce, against experiment: 5 of 6 go the right way. This met our marks. The wrong one is Mg's."], "members": [{"member": "Hf0.5Zr0.5O2", "note": "The polar phase isn't kept in r²SCAN.", "r²SCAN+rVV10": -39.3, "PBEsol": -35.8, "LDA": -41.0, "HSE06": -41.8}, {"member": "HfO2", "note": "The polar phase isn't kept in r²SCAN. Its own record lists a doubt. Of the Hf and Zr that could have eight bonds in the tetragonal cell, fewer keep them in r²SCAN (33%) than in r²SCAN+rVV10 (71%). So that cell has distorted there, and part of the difference between the functionals is one of structure.", "r²SCAN+rVV10": -27.0, "PBEsol": -25.0, "LDA": -28.3, "HSE06": -32.8}, {"member": "ZrO2", "note": "The polar phase isn't kept in r²SCAN. Its own record lists a doubt. The cell that is listed as the polar phase is strongly distorted, and lies 45% of the way to the tetragonal phase.", "PBEsol": -41.7, "LDA": -51.1, "HSE06": -33.6}]}, {"quantity": "the polar phase's gap, in eV", "methods_and_checks": ["DFT, from structures that the learned potential PET-MAD proposed. Each semilocal functional has its own relaxations, and any other method is a single point on those of r²SCAN+rVV10. The gap counts a defect's level. The nearest checks against measurements follow. The HSE06 gap, against a film of Hf0.5Zr0.5O2: 6% too high on 1 value (mark 10%). This met our marks."], "members": [{"member": "Hf0.5Zr0.5O2", "note": "The polar phase isn't kept in r²SCAN.", "r²SCAN+rVV10": 3.43, "PBEsol": 3.02, "LDA": 2.99, "HSE06": 4.53}, {"member": "HfO2", "note": "The polar phase isn't kept in r²SCAN.", "r²SCAN+rVV10": 3.41, "PBEsol": 3.02, "LDA": 2.98, "HSE06": 4.51}, {"member": "ZrO2", "note": "The polar phase isn't kept in r²SCAN. Its own record lists a doubt. The cell that is listed as the polar phase is strongly distorted, and lies 45% of the way to the tetragonal phase.", "r²SCAN+rVV10": 3.65, "PBEsol": 3.23, "LDA": 2.99, "HSE06": 4.74}], "agreement": {"margin": 0.03, "all methods": {"on_each_member's_sign": {"agree": 3, "disagree": 0}, "on_each_pair's_order": {"agree": 0, "disagree": 0, "too_close_to_tell": 3}}, "PBEsol against r²SCAN+rVV10": {"on_each_member's_sign": {"agree": 3, "disagree": 0}, "on_each_pair's_order": {"agree": 2, "disagree": 0, "too_close_to_tell": 1}, "mean_difference": -0.407, "mean_absolute_difference_as_percent_of_the_mean_size": 11.6, "mean_absolute_difference_in_changes_between_members_as_percent_of_their_mean_size": 12.5}, "LDA against r²SCAN+rVV10": {"on_each_member's_sign": {"agree": 3, "disagree": 0}, "on_each_pair's_order": {"agree": 0, "disagree": 0, "too_close_to_tell": 3}, "mean_difference": -0.51, "mean_absolute_difference_as_percent_of_the_mean_size": 14.6, "mean_absolute_difference_in_changes_between_members_as_percent_of_their_mean_size": 95.8}, "HSE06 against r²SCAN+rVV10": {"on_each_member's_sign": {"agree": 3, "disagree": 0}, "on_each_pair's_order": {"agree": 2, "disagree": 0, "too_close_to_tell": 1}, "mean_difference": 1.1, "mean_absolute_difference_as_percent_of_the_mean_size": 31.4, "mean_absolute_difference_in_changes_between_members_as_percent_of_their_mean_size": 4.2}}}, {"quantity": "the barrier to uniform reversal by the tetragonal structure, in meV per formula unit", "methods_and_checks": ["DFT, from structures that the learned potential PET-MAD proposed. Each semilocal functional has its own relaxations, and any other method is a single point on those of r²SCAN+rVV10. A barrier is its top over the starting state, so it leaves out the larger climb from any lower structure on the way. Barriers have no measured values. The nearest checks against measurements follow, for r²SCAN+rVV10. The steepest slope of a uniform reversal's energy against its polarisation, on the route where it's least, against the coercive fields along c of (111) HfO2 films with Ce, Y or Zr: 7.7 times as large on 5 values (mark 50%). This missed our marks. Films switch by nuclei and moving walls."], "members": [{"member": "Hf0.5Zr0.5O2", "note": "The polar phase isn't kept in r²SCAN.", "r²SCAN+rVV10": 13.1, "PBEsol": 12.9, "LDA": 20.8, "HSE06": 8.6}, {"member": "HfO2", "note": "The polar phase isn't kept in r²SCAN.", "r²SCAN+rVV10": 27.7, "PBEsol": 26.2, "LDA": 28.4, "HSE06": 20.0}, {"member": "ZrO2", "note": "The polar phase isn't kept in r²SCAN. Its own record lists a doubt. The cell that is listed as the polar phase is strongly distorted, and lies 45% of the way to the tetragonal phase.", "PBEsol": 13.2, "LDA": 8.4, "HSE06": 20.2}]}, {"quantity": "the barrier to uniform reversal across the cation planes, in meV per formula unit", "methods_and_checks": ["DFT, from structures that the learned potential PET-MAD proposed. Each semilocal functional has its own relaxations, and any other method is a single point on those of r²SCAN+rVV10. A barrier is its top over the starting state, so it leaves out the larger climb from any lower structure on the way. Barriers have no measured values. The nearest checks against measurements follow, for r²SCAN+rVV10. The steepest slope of a uniform reversal's energy against its polarisation, on the route where it's least, against the coercive fields along c of (111) HfO2 films with Ce, Y or Zr: 7.7 times as large on 5 values (mark 50%). This missed our marks. Films switch by nuclei and moving walls."], "members": [{"member": "Hf0.5Zr0.5O2", "note": "The polar phase isn't kept in r²SCAN.", "r²SCAN+rVV10": 108.9, "PBEsol": 111.8, "LDA": 111.2, "HSE06": 134.3}, {"member": "HfO2", "note": "The polar phase isn't kept in r²SCAN.", "r²SCAN+rVV10": 120.3, "PBEsol": 121.6, "LDA": 121.9, "HSE06": 142.6}, {"member": "ZrO2", "note": "No value, as the reversed state relaxed to a structure nearer to the tetragonal phase."}], "agreement": {"margin": 2.0, "all methods": {"on_each_member's_sign": {"agree": 2, "disagree": 0}, "on_each_pair's_order": {"agree": 1, "disagree": 0}}, "PBEsol against r²SCAN+rVV10": {"on_each_member's_sign": {"agree": 2, "disagree": 0}, "on_each_pair's_order": {"agree": 1, "disagree": 0}, "mean_difference": 2.1, "mean_absolute_difference_as_percent_of_the_mean_size": 1.8, "mean_absolute_difference_in_changes_between_members_as_percent_of_their_mean_size": 14.0}, "LDA against r²SCAN+rVV10": {"on_each_member's_sign": {"agree": 2, "disagree": 0}, "on_each_pair's_order": {"agree": 1, "disagree": 0}, "mean_difference": 1.95, "mean_absolute_difference_as_percent_of_the_mean_size": 1.7, "mean_absolute_difference_in_changes_between_members_as_percent_of_their_mean_size": 6.1}, "HSE06 against r²SCAN+rVV10": {"on_each_member's_sign": {"agree": 2, "disagree": 0}, "on_each_pair's_order": {"agree": 1, "disagree": 0}, "mean_difference": 23.9, "mean_absolute_difference_as_percent_of_the_mean_size": 20.8, "mean_absolute_difference_in_changes_between_members_as_percent_of_their_mean_size": 27.2}}}, {"quantity": "the polarisation that reverses by the tetragonal structure, in μC/cm²", "methods_and_checks": ["DFT, from structures that the learned potential PET-MAD proposed. Each semilocal functional has its own relaxations, and any other method is a single point on those of r²SCAN+rVV10. The nearest checks against measurements follow, for r²SCAN+rVV10. The polarisation by the tetragonal route, against spontaneous ones inferred from Y-doped HfO2 films: 12% off on 3 values (mark 20%). This met our marks. That polarisation, against √3 times the remanent one of (111) HfO2 films with Ce, Y or Zr: 2.1 times as large on 5 values (mark 20%); the changes are 46% off; 2 of 2 go the right way. This missed our marks. A remanent value counts only the part of a film that is polar and switches."], "members": [{"member": "Hf0.5Zr0.5O2", "note": "The polar phase isn't kept in r²SCAN.", "r²SCAN+rVV10": 48.8, "PBEsol": 48.8, "LDA": 50.5}, {"member": "HfO2", "note": "The polar phase isn't kept in r²SCAN.", "r²SCAN+rVV10": 50.4, "PBEsol": 50.1, "LDA": 53.5}, {"member": "ZrO2", "note": "The polar phase isn't kept in r²SCAN. Its own record lists a doubt. The cell that is listed as the polar phase is strongly distorted, and lies 45% of the way to the tetragonal phase.", "PBEsol": 39.5, "LDA": 45.3}]}, {"quantity": "the polarisation that reverses across the cation planes, in μC/cm²", "methods_and_checks": ["DFT, from structures that the learned potential PET-MAD proposed. Each semilocal functional has its own relaxations, and any other method is a single point on those of r²SCAN+rVV10. The nearest checks against measurements follow, for r²SCAN+rVV10. The polarisation by the tetragonal route, against spontaneous ones inferred from Y-doped HfO2 films: 12% off on 3 values (mark 20%). This met our marks. That polarisation, against √3 times the remanent one of (111) HfO2 films with Ce, Y or Zr: 2.1 times as large on 5 values (mark 20%); the changes are 46% off; 2 of 2 go the right way. This missed our marks. A remanent value counts only the part of a film that is polar and switches."], "members": [{"member": "Hf0.5Zr0.5O2", "note": "The polar phase isn't kept in r²SCAN.", "r²SCAN+rVV10": 68.7, "PBEsol": 69.6, "LDA": 67.8}, {"member": "HfO2", "note": "The polar phase isn't kept in r²SCAN.", "r²SCAN+rVV10": 68.9, "PBEsol": 69.8, "LDA": 68.4}, {"member": "ZrO2", "note": "No value, as the reversed state relaxed to a structure nearer to the tetragonal phase."}], "agreement": {"margin": 0.3, "all methods": {"on_each_member's_sign": {"agree": 2, "disagree": 0}, "on_each_pair's_order": {"agree": 0, "disagree": 0, "too_close_to_tell": 1}}, "PBEsol against r²SCAN+rVV10": {"on_each_member's_sign": {"agree": 2, "disagree": 0}, "on_each_pair's_order": {"agree": 0, "disagree": 0, "too_close_to_tell": 1}, "mean_difference": 0.9, "mean_absolute_difference_as_percent_of_the_mean_size": 1.3, "mean_absolute_difference_in_changes_between_members_as_percent_of_their_mean_size": null}, "LDA against r²SCAN+rVV10": {"on_each_member's_sign": {"agree": 2, "disagree": 0}, "on_each_pair's_order": {"agree": 0, "disagree": 0, "too_close_to_tell": 1}, "mean_difference": -0.7, "mean_absolute_difference_as_percent_of_the_mean_size": 1.0, "mean_absolute_difference_in_changes_between_members_as_percent_of_their_mean_size": null}}}]}